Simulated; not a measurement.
{"formula": "Cs2U2S5", "space_group": "Cmce", "property": "orbital make-up of the electronic states", "method": {"name": "r²SCAN+rVV10, with Löwdin's projections of the states", "program": "our DFT code", "known_error": "In our tests on 61 crystals, our DFT code and VASP agreed within 0.05 eV on a centre and 1 point on a share nine times in ten, but another choice of orbitals often changes a share by 10 to 60% of itself, and typically moves a centre by 0.1 eV, or by 0.3 for an early metal's d and 0.7 for a metal's p."}, "notes": ["Our DFT code projects the states on free atoms' orbitals, made orthogonal by Löwdin's method, and our own script averages over energy, so counts and shares are approximate.", "A shell's centre is the mean energy of the middle 80% of its filled states, over all its element's atoms, and its marks are the means around their 10% and 90% points. Its count includes its share of the bonds, so a formally empty shell has one too.", "Energies are from the valence-band top, and states are counted down to −12 eV, or −17 for Cs 5p, U 6d and S 3p. A shell may have gaps between its marks, so its centre is a mean and needn't be a level. Weight in a distant band can pull a mark far out, and the centre too.", "In reality the 5f states of U are much changed by spin–orbit coupling and by correlation, which are left out, so their figures are only a rough guide.", "The shares of the highest filled and the lowest empty state are means over any states that are degenerate with them. Those within 0.3 eV can differ, since a flatter band nearby can outweigh that state.", "The rest of the states lies in shells that aren't named, such as most elements' outer s, or in no orbital, as between the atoms. Most metals' empty p shells aren't projected on, so their neighbours' counts and shares take in part of that weight.", "The empty d shell of Cs isn't projected on, so the other atoms' shares take in part of that weight.", "The d shell of U is wide enough to take in part of the neighbours' states, so its weight in the filled states can be too high.", "These states are calculated without spin–orbit coupling, which would split Cs 5p.", "The remaining notes are on the crystal's structure and ground state.", "A partly filled 5f shell has several states in r²SCAN, and a calculation can end in one that is up to 0.1 eV per atom above the lowest, with another gap and another ranking of the magnetic orders.", "The ground state's moments on uranium are the spins alone, without the orbital moments that spin–orbit coupling brings. The real moments on uranium, and their order, may be quite different, or they may vanish.", "r²SCAN puts the filled 5f levels of uranium too high and the empty ones too low, so the real gap may be much wider than r²SCAN's.", "With spin–orbit coupling a gap in r²SCAN+rVV10 is usually too narrow, so it needn't be nearer the real one than the gap without.", "r²SCAN+rVV10 can choose the wrong magnetic order, or give one to a crystal that really has none."], "caution": "The crystal's structure or ground state is in some doubt; see the notes after the results.", "structure": {"cell": {"a": 16.678, "b": 7.695, "c": 7.7}, "sites": [["Cs", "8d", 0.209, 0, 0], ["U", "8f", 0, 0.1641, 0.3361], ["S", "4a", 0, 0, 0], ["S", "16g", 0.1021, 0.1434, 0.6433]], "relaxed_in": "r²SCAN+rVV10", "starting_structure": "a calculated one from the Alexandria database"}, "values": {"filled_shells": {"Cs 5p": {"electrons_per_atom": 6.0, "centre_eV": -8.82, "lower_mark_eV": -9.2, "upper_mark_eV": -8.3}, "U 6d": {"electrons_per_atom": 2.3, "centre_eV": null, "lower_mark_eV": null, "upper_mark_eV": -1.7}, "U 5f": {"electrons_per_atom": 2.8, "centre_eV": -0.76, "lower_mark_eV": -2.7, "upper_mark_eV": -0.1}, "S 3p": {"electrons_per_atom": 4.6, "centre_eV": -2.6, "lower_mark_eV": -4.2, "upper_mark_eV": -1.2}}, "shares_within_0.3_eV_of_the_valence_band_top_percent": {"U 5f": 86, "S 3p": 9, "U 6d": 3, "the rest": 1}, "shares_within_0.3_eV_of_the_conduction_band_bottom_percent": {"U 5f": 86, "S 3p": 8, "U 6d": 4, "the rest": 3}, "shares_of_the_highest_filled_state_percent": {"U 5f": 82, "S 3p": 15, "U 6d": 1, "the rest": 2}, "shares_of_the_lowest_empty_state_percent": {"U 5f": 91, "U 6d": 3, "S 3p": 3, "the rest": 3}}, "ground_state": {"method": "r²SCAN+rVV10", "program": "our DFT code", "energy_above_hull_meV_per_atom": 0, "magnetic_order": "antiferromagnetic"}, "notes_on_the_results": {"notes": ["Part of U 6d lies far down, among the s bands, which pull its lower mark down to −12.3 eV, and can pull its centre too, which comes out at −4.81 eV, so neither is given as a value.", "The highest energy at which Cs 5p holds most of the states is −8.42 eV, and the next band begins 3.55 eV above that.", "The remaining notes are on the crystal's structure and ground state.", "The ground state's band edges weren't searched for again with spin–orbit coupling, so its gap with that may be too wide."]}, "run_times": {"this_property": ["Our DFT code, r²SCAN+rVV10 single point with density of states (36 atoms, 36 k-points, 252-point k-mesh for the density of states, spin-polarised): 13 min on 16 vCPUs (Intel Xeon)."]}}